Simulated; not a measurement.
{"formula": "NbFeRh2", "space_group": "P4/mmm", "property": "magnetic ground state among collinear orders", "method": {"name": "r²SCAN", "program": "dft", "known_error": "On metals of V to Ni other than oxides and halides in our tests, it told rightly whether a magnet has a net moment or is an antiferromagnet in 82 of 96, made strong magnets' net moments 14% too large on average, and gave moments to 13 of 22 that have no magnetic order. Its competing phases and elements may have used any of our builds. Put on one zero, their energies agreed within 0.13 meV per atom in nine of ten, but about one magnetic run in fifty ended in another state."}, "notes": ["The moments are spins alone, and a site's is that within a sphere whose radius is about 0.4 of its atom's shortest bond.", "Moments that are too large can reverse the polarisation's sign, as they do in iron.", "r²SCAN puts the magnetic metals Cr, Fe and Co too low in energy beside many of their compounds, so one that has been made can seem unstable, most of all where that element is among its competing phases.", "In our tests r²SCAN made most magnetic metals' net moments too large, a few by over half. A weak moment can be several times too large, and even a large one may not be real."], "caution": "Some of these results are doubtful; see the notes after them.", "values": {"magnetic_order": "ferromagnetic", "kind_of_order_is_decided_in_this_method": true, "net_moment_μB_per_formula_unit": 2.66, "magnetisation_T": 0.54, "site_moments_μB": {"Nb": -0.39, "Fe": 2.92, "Rh": 0.2}, "spin_polarisation_at_fermi_level_percent": -70, "list_of_orders": [{"order": "parallel spins", "energy_meV_per_magnetic_atom": 0}, {"order": "spins opposed in none of the Fe–Fe pairs at 3.69 Å and 1/4 at 3.93 Å", "energy_meV_per_magnetic_atom": 23}, {"order": "spins opposed in none of the Fe–Fe pairs at 3.69 Å and all at 3.93 Å", "energy_meV_per_magnetic_atom": 54}, {"order": "spins opposed in none of the Fe–Fe pairs at 3.69 Å and half at 3.93 Å", "energy_meV_per_magnetic_atom": 80}, {"order": "spins opposed in all of the Fe–Fe pairs at 3.69 Å and none at 3.93 Å", "energy_meV_per_magnetic_atom": 102}]}, "structure": {"cell": {"a": 3.931, "c": 3.689}, "sites": [["Nb", "1a", 0, 0, 0], ["Fe", "1c", 0.5, 0.5, 0], ["Rh", "2e", 0, 0.5, 0.5]], "relaxed_in": "r²SCAN", "starting_structure": "a calculated one from the Alexandria database"}, "ground_state": {"method": "r²SCAN", "program": "dft", "energy_above_hull_meV_per_atom": 9}, "notes_on_the_results": {"notes": ["By their coarse meshes of k-points, the list's energies can be several meV off.", "The polarisation is averaged over about 0.1 eV, and is negative since it favours the minority spin.", "The opposed moments on Nb are too small to count in the order's name, and over 0.5 μB they would make it ferrimagnetic.", "This is the lowest state found from nine collinear starts. The list's distances and energies, per Fe, are from rougher runs with fewer k-points, on the structure relaxed from parallel spins. With the two compared states relaxed and with the full k-points, the best other state of short period (spins opposed in none of the pairs at 3.69 Å and all at 3.93 Å) lies 51 meV per Fe higher. An order that turns over less often, as with two layers up and two down, or unevenly, as with one spin in four, lies closer to parallel spins, at +25 meV per Fe with the full k-points, but isn't counted as the best other state. The list leaves out further states, from +156 up."]}}